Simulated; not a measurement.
{"material": "amorphous SiO₂/largely crystalline HfO₂ with an oxide layer of 50% Ge and 50% Lu, at 10.9×10¹⁴ cations/cm²", "family": "thinner and thicker dipole layers between amorphous silica and largely crystalline hafnia", "design": {"dopant": "Ge", "codopant": "Lu", "share": 50, "cations": 12}, "added_cations_1e14_per_cm2": {"Ge": 5.44, "Lu": 5.44}, "method": "Learned potentials made this structure. NEP89 quenched the two films, and PET-MAD relaxed them, and then, with every mass set to 25 u, melted the middle of the stack at 5000 K, held it at 3200 K for 4.5 ps, cooled it to 1400 K in 9 ps and then to 100 K, and relaxed it. r²SCAN at 500 eV (PAW, Γ point, dipole correction) then relaxed it for up to 12 steps, towards 0.12 eV/Å. Atoms tagged 0 stayed where the potentials put them, and those tagged 2 moved as one body. The undoped stacks' and crystalline oxides' values were calculated beforehand in the DFT code, with the same PAW files. A threshold shift is the vacuum step of a blank, which is the same stack with a layer of HfO₂, less this stack's. The blank's layer has as many cations as this one. What HSE06 adds to the blank is taken from a blank with eight. No cell was tested for whether bonds still join the silica to the hafnia.", "check_against_measurements": "At this dose the method failed its check. With La, Al and Y, mean shifts from the blank were 0.37 V off, where predicting no shift gives 0.29, though the three came out in the measured order. From the stack with no layer, which wasn't the check's zero, they were 0.20 V off. The measured values were interpolated or scaled from other doses, and the other elements and quantities are unchecked at this one. No measured shift was compared for Ge. No measured shift was compared for Lu.", "limits": "There is no silicon channel, gate metal or fixed charge, and the layer was put at the interface by hand. The potentials have no explicit long-range electrostatics. PET-MAD's energies favour large dipoles more than r²SCAN's do, so it probably exaggerates differences between layers. The slab's free faces can set its gap. The melt's height is fixed by an assumed volume for each oxide, which the added thickness mostly repeats.", "note": "This is one small glass. Its step scatters from glass to glass by 0.6 to 1.2 V, depending on the layer, so only the mean of many is a prediction. A state's shares are as the DFT code divides it among the atoms, and another division would give other shares.", "zero_of_the_shifts": "The blank only adds HfO₂ to HfO₂, which should shift nothing, yet its vacuum step lies 0.41 ± 0.05 V from that of the stack with no layer, for an unknown cause. So the zero of these shifts is unsure by about that much, and those from the blank were mostly more negative than the measured ones. This layer's mean shift is negative from the blank and positive from the stack with no layer, so the calculation doesn't show which way it moves a threshold.", "threshold_shift_of_all_cells_V": {"mean": -0.181, "standard_error": 0.082, "cells": 127, "mean_from_the_stack_with_no_layer": 0.219}, "r2SCAN": {"vacuum_step_hafnia_less_silica_eV": -0.77, "slab_gap_eV": 4.239, "highest_filled_state_shares": {"O": 0.95, "Si": 0.0, "Hf": 0.03, "Lu": 0.01, "Ge": 0.01}, "lowest_empty_state_shares": {"O": 0.63, "Si": 0.03, "Hf": 0.08, "Lu": 0.11, "Ge": 0.16}, "threshold_shift_V": -0.886, "largest_force_left_eV_per_angstrom": 0.104, "dopants": {"Ge": {"effective_coordination_number": 4.2, "oxygen_bond_angstrom": 1.78, "share_of_its_oxygens_on_Si": 0.0, "share_of_its_oxygens_on_Hf": 0.5}, "Lu": {"effective_coordination_number": 5.14, "oxygen_bond_angstrom": 2.222, "share_of_its_oxygens_on_Si": 0.35, "share_of_its_oxygens_on_Hf": 0.22}}, "Si_O_Si_bridges": 45, "oxygens_on_one_Si": 6, "O_O_bonds": 0}, "structure_from_the_learned_potentials": {"cell_angstrom": [10.5, 10.5, 30.0], "elements": "O O O O O O O O Si O Si O O O Si O Si O O Si O Si O O Si Si Si O O O Si O O O Si O Si O O O Si O O O O O O O O Si Si Si Si O Si O O O O Si O O Si O Si O Si O O O Si Si Hf O O Hf Hf O O O O Hf O O O O O Hf O Hf O O O O Hf O O Hf O Hf O Hf O O O O O O Hf O O O O Hf Hf Hf O Hf O O Hf O O O Hf O Hf O O O Hf Hf O O Hf O Hf O O O Hf O Hf O O O Lu Ge O Ge O Ge O Ge O O O O O Lu Lu O O O O O O Lu Lu O Ge O O Ge O O Lu", "tags": "001010101101101100101000000111100101010101101000101000101111001110101011212122221212212111121121211212122211222212112122112122122122112111121211111111111111111111111111111111111", "positions_angstrom": [[5.346, 7.885, 5.337], [6.791, 5.822, 5.738], [7.625, 10.335, 10.582], [0.037, 2.566, 6.553], [6.243, 6.332, 11.631], [3.437, 4.273, 7.972], [7.804, 4.227, 12.185], [1.665, 0.792, 5.585], [3.791, 8.679, 11.175], [6.59, 2.001, 9.894], [1.586, 2.216, 6.347], [7.257, 4.893, 9.701], [0.052, 7.933, 13.1], [2.336, 8.826, 7.084], [7.684, 0.955, 9.33], [1.995, 3.502, 10.045], [7.77, 0.373, 6.186], [4.191, 5.452, 5.714], [5.377, 3.884, 11.206], [1.474, 7.513, 7.56], [4.647, 1.504, 11.931], [8.383, 5.905, 6.007], [7.542, 0.557, 7.782], [5.347, 9.317, 7.534], [9.937, 8.491, 5.797], [5.214, 8.133, 8.648], [2.143, 9.734, 5.723], [9.347, 3.696, 14.119], [5.32, 8.781, 11.909], [3.953, 8.129, 9.664], [8.898, 0.628, 11.304], [5.153, 6.782, 7.733], [8.458, 3.424, 7.873], [1.931, 1.805, 11.939], [2.932, 2.97, 8.787], [3.128, 10.135, 11.003], [5.375, 6.476, 6.136], [7.948, 8.204, 12.109], [8.534, 5.994, 7.633], [3.087, 7.846, 12.351], [9.028, 3.075, 6.375], [8.547, 1.688, 12.474], [9.92, 5.14, 9.48], [8.937, 9.77, 5.887], [1.057, 5.766, 11.32], [9.098, 7.178, 5.261], [3.725, 9.862, 5.282], [1.899, 6.135, 6.78], [9.206, 1.391, 9.86], [8.52, 4.809, 8.743], [6.586, 7.892, 11.293], [2.922, 4.879, 6.541], [5.168, 9.394, 5.905], [10.449, 7.977, 7.252], [9.553, 8.351, 11.906], [0.84, 8.941, 5.018], [6.5, 8.084, 9.667], [10.327, 3.316, 11.627], [9.864, 7.624, 10.508], [1.458, 3.369, 11.61], [6.382, 10.398, 5.472], [2.355, 1.893, 7.734], [0.321, 6.366, 10.062], [4.154, 2.199, 9.47], [5.209, 2.366, 10.661], [8.192, 1.866, 5.678], [3.169, 0.808, 12.147], [2.261, 3.598, 5.75], [1.442, 7.055, 9.098], [8.988, 4.465, 5.523], [9.053, 3.259, 12.604], [6.676, 4.842, 11.2], [3.95, 2.376, 24.556], [9.374, 9.922, 15.587], [2.661, 4.129, 24.926], [5.616, 7.641, 19.611], [1.285, 4.128, 23.457], [0.163, 9.378, 23.16], [7.942, 5.871, 22.966], [7.937, 9.373, 22.965], [1.535, 4.172, 21.343], [3.947, 9.376, 24.557], [6.875, 9.356, 19.236], [5.416, 5.877, 23.159], [5.101, 7.626, 24.978], [6.218, 8.908, 15.299], [2.689, 9.376, 22.974], [5.753, 4.376, 19.438], [0.86, 4.048, 17.348], [0.297, 4.079, 19.533], [4.211, 3.828, 17.981], [7.907, 7.625, 24.918], [6.799, 0.578, 21.291], [1.906, 4.123, 13.013], [1.284, 7.629, 23.458], [9.341, 4.019, 21.04], [2.656, 0.626, 24.928], [2.997, 9.387, 20.787], [9.867, 5.884, 19.396], [3.953, 5.876, 24.554], [9.344, 7.719, 21.044], [6.536, 4.128, 23.452], [4.064, 0.86, 20.528], [10.347, 7.629, 24.982], [5.103, 4.127, 24.979], [2.659, 7.629, 24.93], [0.307, 0.789, 17.569], [9.338, 0.678, 20.949], [9.195, 9.376, 24.549], [2.692, 5.88, 22.973], [0.165, 2.379, 23.16], [5.411, 9.379, 23.162], [6.808, 4.132, 21.286], [9.197, 2.378, 24.55], [5.499, 0.462, 19.106], [0.318, 0.56, 19.524], [5.099, 0.628, 24.981], [2.824, 2.401, 20.937], [7.906, 0.629, 24.914], [10.346, 0.627, 24.978], [0.231, 7.764, 19.443], [6.807, 7.728, 21.311], [7.908, 4.13, 24.927], [4.131, 3.951, 20.78], [6.528, 0.628, 23.449], [7.939, 2.385, 22.966], [8.166, 9.42, 20.836], [0.168, 5.879, 23.165], [10.35, 4.126, 24.98], [1.614, 0.586, 21.357], [1.282, 0.628, 23.456], [9.197, 5.875, 24.552], [4.5, 5.986, 19.346], [7.102, 3.927, 17.591], [6.531, 7.628, 23.448], [2.016, 5.265, 19.176], [3.056, 5.853, 20.844], [1.542, 9.436, 19.408], [2.907, 3.333, 15.987], [2.691, 2.374, 22.974], [8.385, 5.88, 20.898], [5.413, 2.379, 23.161], [8.04, 2.346, 20.918], [9.183, 2.481, 19.064], [0.563, 1.4, 14.825], [7.026, 5.957, 19.462], [0.963, 3.612, 15.025], [7.843, 2.358, 17.883], [2.946, 0.016, 13.556], [2.573, 4.594, 17.528], [8.83, 2.396, 16.327], [5.986, 7.16, 15.79], [2.928, 6.176, 16.852], [9.938, 1.004, 16.122], [1.449, 2.33, 19.481], [0.927, 5.826, 15.042], [9.444, 9.346, 19.082], [4.566, 1.184, 17.456], [4.349, 9.255, 19.203], [0.794, 9.813, 14.111], [7.72, 9.25, 17.054], [2.072, 8.349, 15.081], [1.586, 7.472, 21.071], [7.248, 0.721, 17.609], [7.259, 6.076, 15.376], [4.104, 7.66, 21.132], [6.539, 2.344, 19.426], [1.725, 6.387, 13.134], [4.27, 8.792, 14.182], [6.213, 7.601, 17.502], [4.465, 2.68, 16.552], [5.693, 2.988, 15.396], [9.906, 10.005, 11.935], [1.538, 7.026, 16.198], [4.54, 6.866, 14.861], [0.471, 7.588, 17.42], [7.488, 4.058, 15.417]]}, "structure_after_r2SCAN": {"cell_angstrom": [10.5, 10.5, 30.0], "elements": "O O O O O O O O Si O Si O O O Si O Si O O Si O Si O O Si Si Si O O O Si O O O Si O Si O O O Si O O O O O O O O Si Si Si Si O Si O O O O Si O O Si O Si O Si O O O Si Si Hf O O Hf Hf O O O O Hf O O O O O Hf O Hf O O O O Hf O O Hf O Hf O Hf O O O O O O Hf O O O O Hf Hf Hf O Hf O O Hf O O O Hf O Hf O O O Hf Hf O O Hf O Hf O O O Hf O Hf O O O Lu Ge O Ge O Ge O Ge O O O O O Lu Lu O O O O O O Lu Lu O Ge O O Ge O O Lu", "tags": "001010101101101100101000000111100101010101101000101000101111001110101011212122221212212111121121211212122211222212112122112122122122112111121211111111111111111111111111111111111", "positions_angstrom": [[5.346, 7.885, 5.337], [6.791, 5.822, 5.738], [7.629, 10.321, 10.547], [0.037, 2.566, 6.553], [6.299, 6.303, 11.652], [3.437, 4.273, 7.972], [7.846, 4.13, 12.166], [1.665, 0.792, 5.585], [3.812, 8.651, 11.146], [6.625, 2.026, 9.875], [1.586, 2.216, 6.347], [7.284, 4.899, 9.722], [0.108, 7.822, 13.012], [2.336, 8.826, 7.084], [7.702, 0.96, 9.322], [2.0, 3.479, 10.019], [7.77, 0.373, 6.186], [4.191, 5.452, 5.714], [5.395, 3.879, 11.219], [1.474, 7.513, 7.56], [4.702, 1.473, 11.888], [8.383, 5.905, 6.007], [7.542, 0.557, 7.782], [5.347, 9.317, 7.534], [9.937, 8.491, 5.797], [5.214, 8.133, 8.648], [2.143, 9.734, 5.723], [9.474, 3.573, 14.041], [5.343, 8.74, 11.884], [3.953, 8.087, 9.645], [8.948, 0.55, 11.244], [5.153, 6.782, 7.733], [8.458, 3.424, 7.873], [1.975, 1.711, 11.868], [2.932, 2.97, 8.787], [3.18, 10.11, 10.94], [5.375, 6.476, 6.136], [7.972, 8.194, 12.096], [8.534, 5.994, 7.633], [3.089, 7.825, 12.3], [9.028, 3.075, 6.375], [8.621, 1.599, 12.428], [9.962, 5.074, 9.419], [8.937, 9.77, 5.887], [1.088, 5.709, 11.269], [9.098, 7.178, 5.261], [3.725, 9.862, 5.282], [1.899, 6.135, 6.78], [9.241, 1.349, 9.818], [8.52, 4.809, 8.743], [6.617, 7.858, 11.279], [2.922, 4.879, 6.541], [5.168, 9.394, 5.905], [10.449, 7.977, 7.252], [9.578, 8.267, 11.859], [0.84, 8.941, 5.018], [6.508, 8.059, 9.657], [10.374, 3.251, 11.547], [9.804, 7.503, 10.465], [1.499, 3.271, 11.569], [6.382, 10.398, 5.472], [2.355, 1.893, 7.734], [0.333, 6.304, 10.027], [4.18, 2.221, 9.45], [5.238, 2.372, 10.638], [8.192, 1.866, 5.678], [3.241, 0.757, 12.104], [2.261, 3.598, 5.75], [1.439, 7.059, 9.095], [8.988, 4.465, 5.523], [9.12, 3.167, 12.536], [6.713, 4.809, 11.223], [4.216, 2.04, 24.364], [9.579, 9.668, 15.415], [2.926, 3.793, 24.734], [5.853, 7.316, 19.422], [1.55, 3.792, 23.264], [0.428, 9.042, 22.968], [8.208, 5.535, 22.774], [8.202, 9.037, 22.773], [1.787, 3.838, 21.15], [4.212, 9.04, 24.365], [7.127, 9.022, 19.033], [5.681, 5.541, 22.967], [5.366, 7.29, 24.786], [6.402, 8.686, 15.151], [2.954, 9.04, 22.782], [5.987, 4.06, 19.241], [1.039, 3.798, 17.192], [0.528, 3.757, 19.357], [4.428, 3.571, 17.769], [8.172, 7.289, 24.726], [7.04, 0.242, 21.085], [1.995, 4.016, 12.938], [1.549, 7.293, 23.266], [9.585, 3.683, 20.86], [2.921, 0.29, 24.736], [3.252, 9.069, 20.599], [10.098, 5.562, 19.238], [4.218, 5.54, 24.362], [9.584, 7.397, 20.878], [6.801, 3.791, 23.259], [4.31, 0.523, 20.366], [10.613, 7.293, 24.79], [5.368, 3.79, 24.787], [2.924, 7.293, 24.738], [0.562, 0.478, 17.363], [9.586, 0.367, 20.753], [9.461, 9.04, 24.357], [2.958, 5.544, 22.781], [0.43, 2.042, 22.968], [5.677, 9.042, 22.969], [7.056, 3.814, 21.085], [9.462, 2.041, 24.358], [5.738, 0.132, 18.945], [0.57, 0.221, 19.326], [5.364, 0.291, 24.789], [3.056, 2.07, 20.745], [8.171, 0.293, 24.722], [10.611, 0.291, 24.786], [0.471, 7.433, 19.318], [7.056, 7.393, 21.116], [8.174, 3.793, 24.735], [4.366, 3.603, 20.565], [6.794, 0.292, 23.257], [8.204, 2.049, 22.774], [8.413, 9.098, 20.647], [0.433, 5.543, 22.973], [10.615, 3.789, 24.788], [1.856, 0.258, 21.156], [1.547, 0.292, 23.264], [9.462, 5.539, 24.36], [4.742, 5.66, 19.18], [7.258, 3.611, 17.414], [6.796, 7.292, 23.256], [2.243, 4.982, 19.001], [3.309, 5.522, 20.667], [1.8, 9.096, 19.222], [3.055, 3.053, 15.83], [2.956, 2.038, 22.782], [8.612, 5.551, 20.704], [5.678, 2.042, 22.969], [8.293, 2.021, 20.728], [9.398, 2.169, 18.859], [0.685, 1.217, 14.649], [7.269, 5.635, 19.251], [1.058, 3.427, 14.944], [8.028, 2.046, 17.711], [3.08, -0.065, 13.499], [2.777, 4.326, 17.355], [9.0, 2.116, 16.158], [6.113, 6.925, 15.577], [3.126, 5.922, 16.685], [10.122, 0.754, 15.972], [1.682, 2.01, 19.284], [1.044, 5.648, 14.944], [9.703, 9.036, 18.928], [4.729, 0.906, 17.337], [4.595, 8.938, 19.013], [0.956, 9.614, 14.004], [7.941, 8.935, 16.862], [2.234, 8.155, 14.992], [1.833, 7.137, 20.916], [7.443, 0.405, 17.41], [7.318, 5.787, 15.128], [4.348, 7.342, 20.938], [6.775, 2.018, 19.246], [1.84, 6.262, 13.065], [4.402, 8.701, 14.136], [6.386, 7.294, 17.294], [4.608, 2.373, 16.39], [5.819, 2.631, 15.203], [9.965, 9.904, 11.809], [1.727, 6.805, 16.088], [4.656, 6.719, 14.632], [0.632, 7.315, 17.29], [7.581, 3.77, 15.263]]}, "run_times": ["melt and quench of 2 cells with the learned potential PET-MAD, 64 runs (177 atoms): 4,263 to 6,006 s each on 4 vCPUs (AMD EPYC).", "r²SCAN relaxation, 127 runs (177 atoms): 154 to 1,325 s each on 16 vCPUs (AMD EPYC, Intel Xeon).", "HSE06 single point, 4 runs (177 atoms): 616 to 988 s each on 16 vCPUs (AMD EPYC, Intel Xeon).", "r²SCAN relaxation (177 atoms): 655 s on 16 vCPUs (Intel Xeon)."]}